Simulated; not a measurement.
{"property": "core-level binding energies and their shifts (XPS)", "surface": "hydroxylated β-Ga₂O₃(010), with 5.8 terminal OH and 5.8 bridging OH per nm²", "species": "What this step leaves on the surface.", "step": "Hydrogen transfer between ligands, on hydroxylated β-Ga₂O₃(010), with 5.8 terminal OH and 5.8 bridging OH per nm²: first GaMe₃ binds at O–H and loses Me as CH₄; and in this step one grafted Me takes a hydrogen from another and leaves as CH₄", "equation": "O–GaMe₂* → O–Ga(CH₂)* + CH₄", "notation": "A star marks what is bound to the surface. The atoms before a grafted atom count the surface's hydrogens that its ligands have taken, and it may be bonded to more. Me is methyl.", "molecules": ["GaMe₃, trimethylgallium (TMGa)", "CH₄, methane"], "structure_from": "r²SCAN+rVV10 in our DFT code relaxed it, after a search with a learned potential. In that functional the step's energy is +0.23 eV, where a negative one is downhill. That doesn't show that the step occurs, and the product may have lower forms.", "series": ["Core levels after a step on several surfaces: first GaMe₃ binds at X–H and loses Me as CH₄; and in this step one grafted Me takes a hydrogen from another and leaves as CH₄, changing the surface"], "slab": "The slab was cut from the bulk crystal, with 6 planes, of which the lowest 2 are held. Water was split on it, at places that were sought with the learned potential PET-MAD and ranked in r²SCAN+rVV10. Its back has the same ending, which is held too. Here its cell has 88 O, 49 Ga, 33 H and C in all, on 1.37 nm², which makes 0.73 of the added species per nm². The clean face is metastable, as a rearranged form of a slab of 168 atoms lies about 0.9 eV lower in r²SCAN+rVV10.", "definition": "A binding energy is the energy that takes one electron out of that atom's core shell, with the other electrons relaxed and the nuclei held, as in the main line of an X-ray photoelectron spectrum (XPS). It counts from the clean face's vacuum level, with the substrate's own lines held where they are on the clean face, as spectra are aligned in practice. A measured spectrum counts from the sample's Fermi level, and so lies several eV lower, so it's the distances between the lines here, the substrate's included, that compare with one. A shift is this line less the other, so that a positive one is a higher binding energy. Its initial-state part is the change in the depth of the shell's Kohn–Sham level without a hole, and its final-state part is the rest, which is negative where the hole is better screened. Satellites, multiplets and vibrations are left out.", "method": "Plane-wave PAW DFT in VASP 6.6.1, in r²SCAN, HSE06 and PBEsol, all on that one structure, with a cutoff of 450 eV, real-space projectors, Gaussian smearing of 0.05 eV, the Γ point, and the Coulomb kernel cut off across the vacuum. The PAW files are O, Ga_d, H and C. Each energy is the difference of two self-consistent total energies, with and without the hole (ΔSCF). The hole is spherical and has no spin, and the rest of the core is frozen. The runs have no spin. The electron leaves the slab. Our own classical correction turns the thin slab, with a hole in every cell, into a thick solid with one hole. It treats the hole as a charge in a layered dielectric (after Komsa and Pasquarello, Phys. Rev. Lett. 110, 095505, 2013), whose permittivity is the slab's own answer to a field in r²SCAN. With a hole the bands' fillings are held, with few or no empty bands, so VASP's warnings of too few bands and of their order are expected. The energy is minimised until a step gains under 3 meV, or for at most 16 steps (twice, if those still gain over 30), in PBEsol from the ground state's orbitals, and then in each other functional from the last one's. That aims at the state which grows out of the ground state, though where the hole pulls an empty level down, electrons can drift into it. Charges are Bader's, from critic2, and count the hole's own. They're only a rough guide to a shift, since a hole makes its atom's basin swell, and the border between two atoms of one element moves easily. So a species' gain of Bader electrons overstates what the hole draws from the slab, most of all where its atom is bonded to the surface. A bond here is a distance within about 0.4 Å of the sum of two covalent radii.", "scale": "The calculation gives only differences, so each functional is made to match one measured line of each element, which no shift depends on: Ga 2p3/2 at 1116.4 eV from the Fermi level in gallium (as given by the X-Ray Data Booklet), with HSE06 made to match r²SCAN on GaMe3 gas instead; C 1s at 290.84 eV in CH4 gas (as given by Wang and Chong, 2025); O 1s at 539.9 eV in H2O gas (as given by Ozaki et al., 2016). ", "known_errors": "Our lab check was on OH, water and small molecules on oxides, half of them on TiO₂. r²SCAN missed 14 measured shifts between two lines of one element in one sample by 0.30 eV on average, or 11% of their mean size (HSE06 by 0.31 eV and PBEsol by 0.29 eV), and by 1.1 at most, and had the right sign in 14 of the 14 of 0.2 eV or more. It missed 4 distances between lines of unlike elements by 0.34 eV on average, or 0.16% (HSE06 by 0.26 eV and PBEsol by 0.53 eV), and by 0.5 at most. That met our own marks. It had no case like this one, with such a species on this sort of substrate, so these values' errors may be larger. The scale of Ga is set in a metallic crystal, and carries over to other materials less well. On such scales r²SCAN's binding energies of gases were off from measurements by -0.1 to +0.1 eV for Sn, -1.2 to -0.3 eV for Ti, -1.1 to -0.3 eV for Cr, +0.3 to +0.4 eV for Fe and +0.2 to +0.9 eV for Co (at most 0.3%), and no other element was tested. A distance between such a line and another element's has that error too, and shifts between like compounds should be surer. On the molecules by which we chose the PAW files, r²SCAN's shifts differed on average from those of all-electron PySCF, whose whole core relaxes, by 0.04 eV for Ga (2%; 4 molecules; 0.29 eV in the final-state part alone), 0.05 eV for C (1%; 10 molecules; 0.03 eV in the final-state part alone) and 0.03 eV for O (2%; 8 molecules; 0.05 eV in the final-state part alone). In tests on a few insulators and semiconductors, a line moved by 0.03 eV on average and 0.16 at most with the holes twice as far apart, at the same coverage (21 holes, in PBEsol); by 0.03 eV on average and 0.10 at most with a thicker slab (9 holes, in PBEsol); by 0.01 eV on average and 0.08 at most with a finer k-mesh (15 holes, in PBEsol); by 0.03 eV on average and 0.13 at most with a cutoff of 600 eV and exact projectors (9 holes, in r²SCAN). Between our thin slabs of one compound, the distance of the substrate's own lines from each other varies by up to about 0.4 eV (0.7 in SrTiO₃). No shift of a surface species from a free molecule was checked against measurements, and such a one also has the error of the face's vacuum level. The lines are for this coverage, and include the field of the species in the other cells. In three PBEsol tests outside metals, a quarter of the coverage moved a line by 0.14 to 0.37 eV, or 14 to 27% of the species' change to the vacuum level. A line also depends on its structure: bonds 0.02 Å shorter moved one molecule's Hf 4f by 0.22 eV.", "doubts_on_the_structure": ["Each line's atom is described by its bonds in the structure that was used."], "not_calculated": "The lines of 1 further sort of atom in or beside the species.", "substrate": {"about": "Its own lines are of a hole on one atom near the clean slab's middle, which is only 6 Å under its outermost atoms, moved by their initial-state shifts to the mean of that element's atoms there.", "binding_energy_eV": {"Ga 2p3/2": {"r²SCAN": 1122.49, "HSE06": 1122.66, "PBEsol": 1122.23}, "O 1s": {"r²SCAN": 535.74, "HSE06": 535.76, "PBEsol": 535.77}}, "standard_deviation_of_those_atoms'_levels_in_r²SCAN_eV": {"Ga": 0.1, "O": 0.19}, "electronic_permittivity_in_the_slab's_middle_in_r²SCAN": 3.8, "change_of_the_vacuum_level_from_the_clean_face's_in_r²SCAN_eV": -0.33}, "lines": [{"line": "Ga 2p3/2", "atom": "Ga1", "which_is": "Ga in CH2Ga, bonded to C, and to 3 O of the surface", "atoms_like_it_with_itself": 1, "bond_lengths_ang": {"C": [1.92], "surface O": [1.83, 1.96, 1.98]}, "height_over_the_clean_face's_outermost_heavy_atom_ang": -0.4, "binding_energy_eV": {"r²SCAN": 1122.85, "HSE06": 1122.99, "PBEsol": 1122.65}, "shifts": [{"from": "the substrate's own line", "eV": {"r²SCAN": 0.36, "HSE06": 0.33, "PBEsol": 0.42}, "initial-state_part_in_r²SCAN_eV": 0.43, "final-state_part_in_r²SCAN_eV": -0.07}, {"from": "free GaMe3's Ga bonded to 3 C", "eV": {"r²SCAN": -0.31, "HSE06": -0.17, "PBEsol": -0.43}, "initial-state_part_in_r²SCAN_eV": 0.56, "final-state_part_in_r²SCAN_eV": -0.87}], "in_r²SCAN": {"bader_charge_without_and_with_the_hole_e": [1.61, 1.94], "species'_gain_of_bader_electrons_with_the_hole": 0.47, "correction_for_the_hole's_images_already_included_eV": 2.44}}, {"line": "C 1s", "atom": "C2", "which_is": "C in CH2Ga, bonded to 2 H and Ga, and to Ga of the surface", "atoms_like_it_with_itself": 1, "bond_lengths_ang": {"H": [1.09, 1.09], "Ga": [1.92], "surface Ga": [2.04]}, "height_over_the_clean_face's_outermost_heavy_atom_ang": 0.1, "binding_energy_eV": {"r²SCAN": 288.21, "HSE06": 288.28, "PBEsol": 288.36}, "shifts": [{"from": "free GaMe3's C bonded to 3 H and Ga", "eV": {"r²SCAN": -1.37, "HSE06": -1.31, "PBEsol": -1.32}, "initial-state_part_in_r²SCAN_eV": 0.44, "final-state_part_in_r²SCAN_eV": -1.81}], "in_r²SCAN": {"bader_charge_without_and_with_the_hole_e": [-0.71, -1.3], "species'_gain_of_bader_electrons_with_the_hole": 0.45, "correction_for_the_hole's_images_already_included_eV": 2.51}}, {"line": "O 1s", "atom": "O3", "which_is": "surface O bonded to H and Ga, and to Ga of the species", "atoms_like_it_with_itself": 2, "bond_lengths_ang": {"H": [0.96], "Ga": [1.97], "species Ga": [1.96]}, "height_over_the_clean_face's_outermost_heavy_atom_ang": -0.3, "binding_energy_eV": {"r²SCAN": 537.71, "HSE06": 537.74, "PBEsol": 537.63}, "shifts": [{"from": "the substrate's own line", "eV": {"r²SCAN": 1.97, "HSE06": 1.99, "PBEsol": 1.86}, "initial-state_part_in_r²SCAN_eV": 1.1, "final-state_part_in_r²SCAN_eV": 0.87}], "in_r²SCAN": {"bader_charge_without_and_with_the_hole_e": [-1.28, -0.79], "correction_for_the_hole's_images_already_included_eV": 2.44}}, {"line": "Ga 2p3/2", "atom": "Ga4", "which_is": "surface Ga bonded to 5 O, and to C of the species", "atoms_like_it_with_itself": 1, "bond_lengths_ang": {"O": [1.94, 2.03, 2.08, 2.11, 2.14], "species C": [2.04]}, "height_over_the_clean_face's_outermost_heavy_atom_ang": -1.6, "binding_energy_eV": {"r²SCAN": 1122.17, "HSE06": 1122.32, "PBEsol": 1121.94}, "shifts": [{"from": "the substrate's own line", "eV": {"r²SCAN": -0.31, "HSE06": -0.35, "PBEsol": -0.29}, "initial-state_part_in_r²SCAN_eV": -0.24, "final-state_part_in_r²SCAN_eV": -0.07}], "in_r²SCAN": {"bader_charge_without_and_with_the_hole_e": [1.83, 2.16], "correction_for_the_hole's_images_already_included_eV": 2.35}}, {"line": "O 1s", "atom": "O5", "which_is": "surface O bonded to 2 H and Ga", "atoms_like_it_with_itself": 1, "bond_lengths_ang": {"H": [0.98, 1.0], "Ga": [2.11]}, "hydrogen_bonds": ["donated to O, 1.65 Å from the H", "donated to O, 1.83 Å from the H"], "height_over_the_clean_face's_outermost_heavy_atom_ang": -0.5, "binding_energy_eV": {"r²SCAN": 537.85, "HSE06": 537.89, "PBEsol": 537.69}, "shifts": [{"from": "the substrate's own line", "eV": {"r²SCAN": 2.11, "HSE06": 2.13, "PBEsol": 1.92}, "initial-state_part_in_r²SCAN_eV": 0.83, "final-state_part_in_r²SCAN_eV": 1.28}], "in_r²SCAN": {"bader_charge_without_and_with_the_hole_e": [-1.35, -0.86], "correction_for_the_hole's_images_already_included_eV": 2.41}}, {"line": "O 1s", "atom": "O6", "which_is": "surface O bonded to 2 Ga, and to Ga of the species", "atoms_like_it_with_itself": 1, "bond_lengths_ang": {"Ga": [1.8, 1.89], "species Ga": [1.83]}, "height_over_the_clean_face's_outermost_heavy_atom_ang": -2.1, "binding_energy_eV": {"r²SCAN": 535.86, "HSE06": 535.88, "PBEsol": 535.93}, "shifts": [{"from": "the substrate's own line", "eV": {"r²SCAN": 0.12, "HSE06": 0.12, "PBEsol": 0.16}, "initial-state_part_in_r²SCAN_eV": -0.17, "final-state_part_in_r²SCAN_eV": 0.29}], "in_r²SCAN": {"bader_charge_without_and_with_the_hole_e": [-1.3, -0.78], "correction_for_the_hole's_images_already_included_eV": 2.31}}], "agreement_of_the_functionals": {"shifts_whose_sign_they_agree_on": 7, "shifts_whose_sign_they_disagree_on": 0, "their_mean_span": "0.12 eV, or 13% of the shifts' mean size"}, "clean_face's_top_atoms'_binding_energies_in_r²SCAN_eV": ["O bonded to H and Ga, 0.2 Å deep: 536.30", "O bonded to H and Ga, 0.6 Å deep: 536.90", "Ga bonded to 4 O, 1.6 Å deep: 1122.52", "O bonded to H and 2 Ga, 1.7 Å deep: 536.92", "Ga bonded to 5 O, 1.9 Å deep: 1122.60", "Ga bonded to 6 O, 3.2 Å deep: 1122.49", "O bonded to 3 Ga, 1.9 Å deep: 535.66", "O bonded to 4 Ga, 3.3 Å deep: 535.92", "Ga bonded to 4 O, 3.4 Å deep: 1122.70"], "structure": {"about": "In Å, with z along the outward normal. The atoms with lines are numbered, and the rest of the species and the slab's nearest atoms follow.", "cell_ang": [[11.595, 0.0, 0.0], [-2.913, 11.854, 0.0], [0.0, 0.0, 23.0]], "atoms": ["Ga1 0.00 0.00 0.00", "C2 -1.56 1.04 0.42", "O3 1.69 0.99 0.02", "Ga4 -2.73 1.22 -1.25", "O5 -4.51 1.13 -0.13", "O6 0.27 -0.63 -1.70", "H -2.19 0.51 1.13", "H -1.30 2.00 0.86", "H 1.61 1.82 0.51", "H -5.09 1.88 -0.40", "H -5.01 0.31 -0.44", "Ga 0.11 0.45 -3.14", "Ga 0.29 -2.52 -1.61", "O -2.69 3.14 -1.53", "Ga 2.79 1.20 -1.60", "O 0.31 -1.94 0.27", "O -2.67 -0.80 -1.39", "O -4.01 1.15 -2.88", "O -1.44 1.37 -2.96", "H -0.52 3.66 -0.66", "O -5.84 -0.76 -1.37", "H -3.18 -1.33 -0.73", "O 3.25 -0.65 -1.43", "H 0.08 -2.51 1.01", "O 1.54 -2.63 -3.02", "O -5.78 3.34 -1.26", "O 1.72 1.30 -3.11", "O -1.14 -2.71 -2.95", "O 0.14 -0.65 -4.59", "O 0.02 3.27 -1.38", "O 3.11 3.05 -1.45", "Ga -1.31 3.38 -2.87"]}, "run_times": ["the ground state of a slab in VASP, in PBEsol and then r²SCAN and then HSE06, with its answer to a field (171 atoms): 3,483 s on 16 vCPUs (AMD EPYC).", "a core hole of a slab in VASP, in PBEsol and then r²SCAN and then HSE06, 6 runs (171 atoms): 1,807 to 2,905 s each on 16 vCPUs (AMD EPYC, Intel Xeon)."]}